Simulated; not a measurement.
{"formula": "CaAl2", "space_group": "Fd-3m", "property": "the elastic constants, and the bulk, shear and Young's moduli, in HSE06", "method": {"name": "small strains in HSE06, starting from the crystal as relaxed in HSE06", "program": "dft", "run_in": "HSE06", "as_run": ["The DFT code strained the relaxed crystal in HSE06. Its stresses are corrected for a coarse k-mesh by runs of r²SCAN. r²SCAN has next to no gap there, so that correction is rough."], "in_general": "The crystal is relaxed in HSE06, with D3 dispersion if its ground state is in HSE06+D3 or has layers, chains or molecules, and strained slightly along each independent direction, in its magnetic order. Each cell's atoms are relaxed on a coarse k-mesh, and r²SCAN's change of stress on a fine one corrects for that, except in magnetic, correlated or nearly gapless insulators. The moduli are Hill's means at 0 K. The DFT code relaxes the crystal and each strained cell's atoms, and gives the stresses. Our own scripts combine them and fit the constants."}, "caution": "Some of these results are doubtful; see the notes after them.", "values": {"bulk_modulus_in_HSE06_in_GPa": 58, "shear_modulus_in_HSE06_in_GPa": 43, "Young's_modulus_in_HSE06_in_GPa": 103}, "structure": {"origin_choice": 2, "cell": {"a": 8.017}, "sites": [["Ca", "8a", 0.125, 0.125, 0.125], ["Al", "16d", 0.5, 0.5, 0.5]], "relaxed_in": "HSE06", "starting_structure": "a measured one from the Crystallography Open Database"}, "notes_on_the_results": {"notes": ["The DFT code strained the relaxed crystal in HSE06. Its stresses are corrected for a coarse k-mesh by runs of r²SCAN. r²SCAN has next to no gap there, so that correction is rough.", "Elastic constants in GPa (atoms relaxed under strains of about 2%): C₁₁ = 118, C₁₂ = 28.4, C₄₄ = 41.9.", "A polycrystal, by Hill's mean: bulk modulus 58.1 GPa, shear modulus 43.0 GPa, Young's modulus 103 GPa, Poisson's ratio 0.20.", "With 216 k-points on the coarse mesh in place of 125, the bulk and shear moduli are 57.9 and 40.6 GPa, and single strains' stiffnesses move by up to 8%.", "Held at the hybrid's lattice and not its own, and with its atoms relaxed, r²SCAN gives a bulk modulus of 57.6 GPa and a shear modulus of 43.7 GPa."], "on_the_method": {"caveats": ["With 216 k-points on the coarse mesh in place of 125, the bulk and shear moduli are 57.9 and 40.6 GPa, and single strains' stiffnesses move by up to 8%."]}}, "run_times": {"this_calculation": ["r²SCAN relaxation in a fixed cell for the elastic constants, 3 runs (6 atoms, 12×12×12 k-mesh): from 2 s (1 step) to 36 s (3 steps) on 16 vCPUs, summing to 47 s.", "HSE06 relaxation in a fixed cell for the elastic constants, 2 runs (6 atoms, 5×5×5 k-mesh): 34 s (2 steps) and 52 s (3 steps) on 16 vCPUs (AMD EPYC).", "r²SCAN single point for the elastic constants, 4 runs (6 atoms): from 2 s (5×5×5 k-mesh) to 4 s (6×6×6 k-mesh) on 4 vCPUs, summing to 12 s.", "r²SCAN single point for the elastic constants, 2 runs (6 atoms, 12×12×12 k-mesh): 6 s each on 16 vCPUs (AMD EPYC).", "HSE06 single point for the elastic constants, 2 runs (6 atoms, 6×6×6 k-mesh): 26 to 34 s each on 16 vCPUs (AMD EPYC).", "Together these used 55 vCPU-minutes."]}}